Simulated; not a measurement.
{"formula": "EuAuAs", "space_group": "P6_3/mmc", "property": "Mössbauer parameters", "of": {"nucleus": "197Au"}, "method": {"name": "r²SCAN", "program": "dft", "known_error": "Those of linear gold(I) were 11 to 38% too small, and those of square-planar gold(III) up to 1.9 mm/s off, most of all where the measured one is near zero. These runs use the DFT code's usual PAW data, as the ground state did."}, "notes": ["The hyperfine field rests on the calculated magnetic order, leaves out its orbital and dipolar parts, which can be as large, and isn't given as a value. It has hardly been tested at this nucleus, and may be several times off.", "Spin–orbit coupling is left out, which can move the gradients at and beside Eu and Au. In our tests it moved some heavy elements' by next to nothing, and Bi's in Bi₂Se₃ by over half.", "The gradients are those of the magnetic state, whose order, uneven filling of the orbitals or slight distortion can give a site a gradient or an asymmetry that the structure's symmetry forbids.", "The line was fitted to shifts from −1.47 to +2.45 mm/s, so one outside that range may be further off.", "The remaining notes are on the crystal's structure and ground state.", "r²SCAN puts Eu's filled 4f levels too high, which narrows the gap of a compound of divalent Eu or closes it, and its volume can be 5% too small.", "r²SCAN can choose the wrong magnetic order in a metal."], "structure": {"cell": {"a": 4.46, "c": 8.241}, "sites": [["Eu", "2a", 0, 0, 0], ["Au", "2c", "1/3", "2/3", 0.25], ["As", "2d", "1/3", "2/3", 0.75]], "relaxed_in": "r²SCAN", "starting_structure": "a calculated one from the Materials Project"}, "values": {"sites": {"Au": {"isomer_shift_mm_per_s": null, "quadrupole_splitting_mm_per_s": 4.15, "Vzz_1e21_V_per_m2": 39.1, "asymmetry": 0, "Vzz_axis": "along c", "contact_hyperfine_field_T": null}}}, "ground_state": {"method": "r²SCAN", "program": "dft", "energy_above_hull_meV_per_atom": 0, "magnetic_order": "ferromagnetic"}, "notes_on_the_results": {"notes": ["The parameters are for atoms at rest. Velocities are for the γ ray of 77.3 keV. The splitting has the sign of eQVzz, for the ground level's tabulated quadrupole moment Q of +547 mb (Stone, IAEA, INDC(NDS)-0833, 2021).", "At Au the isomer shift comes out as +3.27 mm/s.", "At Au the calculation gives a contact hyperfine field of −9.1 T, counted as positive along the crystal's net spin moment.", "By Löwdin's projections in the DFT code, Au's d orbitals hold 9.62 electrons, and dxy + dx²−y² − (dxz + dyz)/2 − dz² is −0.06, with z along the axis of Vzz. These counts move charge from anions to cations, so they compare only between sites with like neighbours, and to about 0.03 electron. A positive imbalance makes Vzz more positive, but uneven p orbitals, which aren't counted, often outweigh it.", "The isomer shift is against a source in Pt, from the density at the nucleus by a straight line that is fitted to the measured shifts of 12 sites. It misses those by nearly a fifth of their range, so the shift isn't given as a value."]}, "run_times": {"this_property": ["r²SCAN single point with electric field gradients (6 atoms, 3,240 k-points, spin-polarised): 2.1 min on 4 vCPUs (Intel Xeon).", "r²SCAN single point with electric field gradients on a coarser k-mesh as a check (6 atoms, 1,568 k-points, spin-polarised): 55 s on 4 vCPUs (Intel Xeon).", "r²SCAN single point (6 atoms, 726 k-points, spin-polarised): 58 s on 4 vCPUs (AMD EPYC).", "Together these used 16 vCPU-minutes."]}}